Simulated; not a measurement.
{"material": "amorphous TiO₂ on monolayer MoSe₂", "family": "amorphous insulators on monolayer channels", "design": {"channel": "MoSe2", "host": "Ti", "guest": null, "share": 0.5, "nitrogen": 0}, "what": "one periodic stack of amorphous TiO₂ and monolayer MoSe₂, with two interfaces", "formula": "Mo12Ti41H8O86Se24", "method": "A stack is periodic, with one perfect trigonal prismatic sheet of 12 formula units between the two faces of a film of the insulator. The film was melted and quenched alone by the learned potential PET-MAD, with every mass set to 25 u, and four hydrogens on each face, which extra anions balance (two H₂O in an oxide). Restraints kept it within 21 Å, the anions apart, and each hydrogen on an anion near its face. That potential, with D3's dispersion, laid the sheet on the film and set the stack's height. Then r²SCAN+rVV10 relaxed its atoms for up to about eight steps at Γ, and r²SCAN at one other k-point lined up the sheet and the film's middle by the potentials at their atoms. The insulator's edges are medians over 6 cells of the glass alone, which PET-MAD quenched and r²SCAN relaxed. They are from PBE0 with 1/ε∞ of exact exchange, in one snapshot of PET-MAD's zero-point and 300 K vibrations. The sheet is cut from the 2H crystal, as r²SCAN+rVV10 relaxes that. Its edges are the free sheet's in HSE06, each moved as spin–orbit coupling moves r²SCAN's. The code is our DFT code, but for the crystal, the spin–orbit shifts and the glass's ε∞, which are VASP's.", "check_against_measurements": {"summary": "This method failed its check, against 20 barriers for holes by photoemission on MoS₂ and WS₂ of one or more layers. A change of insulator was 1.31 eV off (root mean square), where 0.5 was allowed and predicting no change gives 1.28. The values were 1.0 eV off, and the worst, one each of TiO₂ and ZnO, 2.5 eV. Three changes of channel on silica were 0.95 eV off, against 0.57. Six conduction edges by internal photoemission were from 0.4 eV too low to 1.4 eV too high. These figures are from before hydrogen was tethered to the anions in the melt. The channel's gap, which the barrier for electrons subtracts, is unchecked, as are the density, the permittivity and the bonds.", "properties": {}}, "caveats": ["The barriers rest on the dipoles of the film's faces, which the potential and the assumed amount of hydrogen set, and the standard errors leave that out. The potential feels no long-range field, and nothing keeps a film unpolarised. So a stack's barriers are for the film's middle, between faces whose own can differ by 2 eV. An insulator that is grown on a sheet may meet it quite differently, and its screening of the sheet's gap isn't included.", "A stack has a gap if r²SCAN gives it over 0.3 eV at its one k-point. The others are averaged in, and the mean is unsound if they are the majority.", "By our own rule, a cell is partly crystallised if its cations' strongest Bragg peak is over half a perfect crystal's. Glassy ones have 0.15 to 0.4 of it, and some lie between.", "The hybrid's gaps of these glasses can miss those of real films by about 2 eV either way. Silica's is 9.9 eV against a measured 8.9 (Afanas'ev and Stesmans, 2000).", "The quick quench leaves defects in some films, such as molecules of water, or silicon with under four anions."], "this_stack": {"electron_barrier_ev": 0.425, "hole_barrier_ev": 2.438, "r2scan_gap_at_one_k_point_ev": 1.574}, "mean_of_all_stacks": {"electron_barrier_ev": -0.024, "hole_barrier_ev": 2.886, "percent_with_a_gap": 100.0}, "partly_crystallised": false, "strongest_bragg_peak_of_the_cations": 0.225, "closest_pair_across_without_hydrogen": {"atoms": "Se–O", "angstrom": 2.94}, "hydrogens_on_no_anion": 0, "quench_ps": 14.7, "structure_from_learned_potential": {"lattice_angstrom": [[11.46, 0.0, 0.0], [-5.73, 9.924, 0.0], [0.0, 0.0, 22.098]], "sites_fractional": [["Mo", 0.155, 0.6616, 0.0697], ["Se", 0.8229, 0.3286, 0.9947], ["Se", 0.8217, 0.3272, 0.1437], ["Mo", 0.3211, 0.9948, 0.07], ["Se", 0.9888, 0.661, 0.9942], ["Se", 0.9887, 0.6621, 0.1446], ["Mo", 0.1517, 0.158, 0.0716], ["Se", 0.8215, 0.8286, 0.9946], ["Se", 0.8234, 0.8285, 0.1437], ["Mo", 0.3206, 0.4952, 0.0714], ["Se", 0.9883, 0.1607, 0.9951], ["Se", 0.986, 0.1605, 0.1455], ["Mo", 0.4878, 0.8295, 0.0705], ["Se", 0.1561, 0.4947, 0.9953], ["Se", 0.1537, 0.495, 0.1454], ["Mo", 0.4885, 0.3277, 0.0708], ["Se", 0.1551, 0.9957, 0.9948], ["Se", 0.154, 0.9922, 0.1455], ["Mo", 0.6555, 0.6625, 0.0697], ["Se", 0.3171, 0.3242, 0.9992], ["Se", 0.3209, 0.3273, 0.146], ["Mo", 0.8214, 0.995, 0.0698], ["Se", 0.4872, 0.6626, 0.9964], ["Se", 0.489, 0.6627, 0.1453], ["Mo", 0.6544, 0.1616, 0.0692], ["Se", 0.3219, 0.8287, 0.995], ["Se", 0.3206, 0.8285, 0.1451], ["Mo", 0.8231, 0.4954, 0.07], ["Se", 0.4874, 0.1622, 0.9948], ["Se", 0.4885, 0.1611, 0.1451], ["Mo", 0.9893, 0.8281, 0.069], ["Se", 0.6563, 0.4948, 0.9962], ["Se", 0.6556, 0.4964, 0.1442], ["Mo", 0.989, 0.3276, 0.0699], ["Se", 0.6542, 0.9944, 0.9947], ["Se", 0.655, 0.9969, 0.1444], ["O", 0.102, 0.273, 0.7176], ["O", 0.8246, 0.5177, 0.8092], ["Ti", 0.7107, 0.3953, 0.575], ["O", 0.8878, 0.0849, 0.3046], ["O", 0.2218, 0.9291, 0.6216], ["Ti", 0.6104, 0.6743, 0.5384], ["O", 0.3981, 0.8874, 0.8161], ["Ti", 0.2346, 0.7944, 0.7763], ["O", 0.7851, 0.4649, 0.2529], ["O", 0.3286, 0.5065, 0.4012], ["Ti", 0.6707, 0.4383, 0.7531], ["O", 0.1634, 0.2745, 0.3348], ["O", 0.6292, 0.4355, 0.6728], ["O", 0.0982, 0.6913, 0.5663], ["O", 0.4371, 0.5153, 0.5039], ["O", 0.5676, 0.7489, 0.4634], ["O", 0.9324, 0.3354, 0.3098], ["Ti", 0.463, 0.1659, 0.4582], ["O", 0.3267, 0.2519, 0.6959], ["O", 0.0734, 0.9204, 0.528], ["O", 0.3217, 0.8196, 0.6953], ["O", 0.3472, 0.428, 0.6044], ["O", 0.6353, 0.1685, 0.437], ["O", 0.1759, 0.2638, 0.4581], ["O", 0.4082, 0.8991, 0.3153], ["Ti", 0.4163, 0.5105, 0.8006], ["Ti", 0.9363, 0.7109, 0.7894], ["O", 0.5634, 0.2467, 0.7659], ["Ti", 0.1962, 0.5375, 0.4338], ["O", 0.7018, 0.8748, 0.2556], ["Ti", 0.6742, 0.8744, 0.6659], ["Ti", 0.0866, 0.2653, 0.7985], ["O", 0.0729, 0.2692, 0.6016], ["O", 0.3777, 0.8875, 0.556], ["O", 0.7872, 0.3526, 0.729], ["Ti", 0.4371, 0.3721, 0.5425], ["O", 0.589, 0.9836, 0.6392], ["O", 0.6542, 0.5748, 0.4479], ["Ti", 0.2922, 0.3277, 0.3913], ["O", 0.136, 0.0375, 0.4147], ["O", 0.0412, 0.4806, 0.7107], ["Ti", 0.0273, 0.2627, 0.4978], ["Ti", 0.2049, 0.2345, 0.636], ["O", 0.9698, 0.4207, 0.6027], ["O", 0.9653, 0.3213, 0.817], ["Ti", 0.3846, 0.1664, 0.7418], ["Ti", 0.5351, 0.0399, 0.3558], ["O", 0.8076, 0.9861, 0.606], ["Ti", 0.9284, 0.9291, 0.5689], ["O", 0.4309, 0.8952, 0.4298], ["O", 0.9082, 0.1396, 0.4234], ["O", 0.5395, 0.4577, 0.7903], ["O", 0.8868, 0.8695, 0.3583], ["Ti", 0.1959, 0.8538, 0.5278], ["O", 0.3856, 0.5272, 0.7233], ["Ti", 0.7501, 0.8946, 0.3362], ["Ti", 0.746, 0.6205, 0.6513], ["O", 0.3896, 0.2796, 0.4541], ["O", 0.6594, 0.7201, 0.6335], ["O", 0.1278, 0.8506, 0.8361], ["O", 0.8086, 0.4509, 0.5083], ["O", 0.7095, 0.9302, 0.842], ["O", 0.6354, 0.0569, 0.7588], ["Ti", 0.6527, 0.1774, 0.7026], ["Ti", 0.7779, 0.3462, 0.3104], ["O", 0.1536, 0.4409, 0.5177], ["Ti", 0.3399, 0.6537, 0.7024], ["Ti", 0.1437, 0.0047, 0.8079], ["O", 0.8471, 0.2082, 0.5217], ["O", 0.9946, 0.9012, 0.7523], ["O", 0.8274, 0.1794, 0.6709], ["O", 0.7585, 0.4213, 0.3773], ["O", 0.0191, 0.0827, 0.8258], ["Ti", 0.388, 0.9455, 0.6361], ["O", 0.6712, 0.9835, 0.3813], ["O", 0.5224, 0.7931, 0.7211], ["Ti", 0.7338, 0.0913, 0.4538], ["O", 0.4966, 0.6922, 0.831], ["O", 0.4725, 0.4238, 0.3559], ["O", 0.0612, 0.6253, 0.8193], ["Ti", 0.0322, 0.8595, 0.3899], ["Ti", 0.463, 0.8275, 0.4965], ["O", 0.8518, 0.7779, 0.8397], ["Ti", 0.0786, 0.8978, 0.6746], ["O", 0.4827, 0.7173, 0.5711], ["O", 0.7897, 0.8012, 0.5269], ["Ti", 0.0326, 0.5836, 0.6315], ["O", 0.9283, 0.6894, 0.4241], ["O", 0.1337, 0.8445, 0.3323], ["O", 0.0381, 0.3791, 0.4211], ["O", 0.245, 0.3855, 0.8293], ["O", 0.2609, 0.6462, 0.7723], ["Ti", 0.9374, 0.4436, 0.7781], ["O", 0.0085, 0.089, 0.5214], ["O", 0.1757, 0.8248, 0.4462], ["Ti", 0.1774, 0.101, 0.4905], ["Ti", 0.2653, 0.8243, 0.3723], ["O", 0.7834, 0.9187, 0.729], ["O", 0.4766, 0.483, 0.8931], ["O", 0.0801, 0.051, 0.6435], ["Ti", 0.3102, 0.5492, 0.5639], ["O", 0.7848, 0.6449, 0.7316], ["O", 0.6891, 0.2379, 0.6095], ["O", 0.9212, 0.8006, 0.6314], ["O", 0.638, 0.9866, 0.5196], ["O", 0.0556, 0.7254, 0.7163], ["O", 0.6259, 0.5225, 0.5704], ["O", 0.2994, 0.6662, 0.4929], ["O", 0.299, 0.1604, 0.8165], ["O", 0.6428, 0.1745, 0.3012], ["O", 0.5447, 0.2878, 0.5334], ["O", 0.2365, 0.5903, 0.6308], ["O", 0.3199, 0.0475, 0.5004], ["Ti", 0.848, 0.922, 0.8054], ["O", 0.4678, 0.1104, 0.6756], ["Ti", 0.7893, 0.5341, 0.4404], ["O", 0.2779, 0.2075, 0.5653], ["Ti", 0.7393, 0.1038, 0.5885], ["O", 0.4166, 0.0985, 0.3817], ["Ti", 0.9931, 0.245, 0.3546], ["Ti", 0.557, 0.8917, 0.7948], ["O", 0.8546, 0.5526, 0.6224], ["O", 0.2395, 0.9811, 0.7402], ["O", 0.1966, 0.6444, 0.3737], ["O", 0.6066, 0.7127, 0.3468], ["Ti", 0.9956, 0.3182, 0.6611], ["Ti", 0.5327, 0.6082, 0.4095], ["H", 0.8115, 0.5551, 0.2657], ["H", 0.6177, 0.7928, 0.249], ["H", 0.4797, 0.4487, 0.3138], ["H", 0.8532, 0.1008, 0.2676], ["H", 0.5448, 0.7034, 0.8683], ["H", 0.5302, 0.445, 0.8783], ["H", 0.0632, 0.6292, 0.8631], ["H", 0.3976, 0.4087, 0.9118]]}, "structure_after_r2scan": {"lattice_angstrom": [[11.46, 0.0, 0.0], [-5.73, 9.924, 0.0], [0.0, 0.0, 22.098]], "sites_fractional": [["Mo", 0.1303, 0.6457, 0.0676], ["Se", 0.7972, 0.3122, 0.9924], ["Se", 0.796, 0.3104, 0.1426], ["Mo", 0.2959, 0.9792, 0.0675], ["Se", 0.9635, 0.6442, 0.9918], ["Se", 0.9644, 0.647, 0.1424], ["Mo", 0.1263, 0.1426, 0.0689], ["Se", 0.7952, 0.812, 0.9917], ["Se", 0.7982, 0.8119, 0.1418], ["Mo", 0.2957, 0.4794, 0.0688], ["Se", 0.9618, 0.1445, 0.9926], ["Se", 0.9601, 0.1438, 0.1436], ["Mo", 0.4627, 0.8136, 0.0683], ["Se", 0.1302, 0.4785, 0.9926], ["Se", 0.1288, 0.4791, 0.1436], ["Mo", 0.4631, 0.3115, 0.0684], ["Se", 0.1295, 0.9798, 0.9919], ["Se", 0.1282, 0.9764, 0.1431], ["Mo", 0.6299, 0.6457, 0.0676], ["Se", 0.2921, 0.3088, 0.9959], ["Se", 0.2952, 0.311, 0.1438], ["Mo", 0.7948, 0.9782, 0.0675], ["Se", 0.4624, 0.6471, 0.9939], ["Se", 0.4641, 0.6469, 0.1435], ["Mo", 0.6289, 0.1454, 0.0672], ["Se", 0.2965, 0.8128, 0.9923], ["Se", 0.2957, 0.8129, 0.1432], ["Mo", 0.7981, 0.4786, 0.0684], ["Se", 0.4625, 0.1461, 0.9921], ["Se", 0.4628, 0.1447, 0.1433], ["Mo", 0.9634, 0.8119, 0.0663], ["Se", 0.6327, 0.4784, 0.9943], ["Se", 0.6301, 0.4793, 0.1429], ["Mo", 0.9632, 0.3116, 0.0678], ["Se", 0.6284, 0.9785, 0.9921], ["Se", 0.6294, 0.9806, 0.1429], ["O", 0.1099, 0.2766, 0.7164], ["O", 0.832, 0.5218, 0.8092], ["Ti", 0.7161, 0.3995, 0.578], ["O", 0.8965, 0.0896, 0.3067], ["O", 0.2299, 0.9341, 0.622], ["Ti", 0.6191, 0.6816, 0.5396], ["O", 0.4054, 0.8908, 0.817], ["Ti", 0.2433, 0.7971, 0.7773], ["O", 0.7906, 0.4705, 0.252], ["O", 0.3364, 0.5104, 0.4024], ["Ti", 0.6803, 0.4429, 0.7528], ["O", 0.1712, 0.2817, 0.3351], ["O", 0.6414, 0.4378, 0.6712], ["O", 0.1086, 0.6967, 0.5676], ["O", 0.4421, 0.5199, 0.5056], ["O", 0.5742, 0.7526, 0.4644], ["O", 0.9403, 0.3419, 0.3099], ["Ti", 0.4699, 0.1712, 0.4598], ["O", 0.3339, 0.256, 0.696], ["O", 0.0807, 0.9257, 0.5284], ["O", 0.3299, 0.8242, 0.6961], ["O", 0.3524, 0.4324, 0.6061], ["O", 0.6412, 0.1749, 0.4384], ["O", 0.1807, 0.2686, 0.4574], ["O", 0.4132, 0.9062, 0.3161], ["Ti", 0.4231, 0.5108, 0.8], ["Ti", 0.944, 0.7138, 0.7895], ["O", 0.5713, 0.2492, 0.7656], ["Ti", 0.2032, 0.5417, 0.4343], ["O", 0.7069, 0.8824, 0.2571], ["Ti", 0.6835, 0.8826, 0.6678], ["Ti", 0.0909, 0.2666, 0.7976], ["O", 0.0779, 0.274, 0.601], ["O", 0.3859, 0.8924, 0.5564], ["O", 0.7939, 0.3559, 0.7298], ["Ti", 0.4416, 0.3774, 0.5441], ["O", 0.5963, 0.9886, 0.6398], ["O", 0.6588, 0.5759, 0.4496], ["Ti", 0.2996, 0.3317, 0.3909], ["O", 0.1441, 0.0425, 0.4148], ["O", 0.0474, 0.4846, 0.7115], ["Ti", 0.034, 0.2677, 0.4989], ["Ti", 0.2122, 0.2429, 0.6371], ["O", 0.9743, 0.426, 0.6041], ["O", 0.9684, 0.3198, 0.8162], ["Ti", 0.3924, 0.1719, 0.7431], ["Ti", 0.5408, 0.0472, 0.3563], ["O", 0.8156, 0.9924, 0.6066], ["Ti", 0.9379, 0.9359, 0.5701], ["O", 0.4384, 0.9011, 0.4304], ["O", 0.9144, 0.145, 0.4238], ["O", 0.544, 0.4558, 0.789], ["O", 0.8922, 0.8733, 0.3603], ["Ti", 0.2034, 0.8588, 0.5285], ["O", 0.396, 0.5326, 0.7224], ["Ti", 0.7567, 0.9007, 0.3372], ["Ti", 0.7535, 0.6267, 0.6511], ["O", 0.3916, 0.2815, 0.4562], ["O", 0.6692, 0.7294, 0.6351], ["O", 0.1364, 0.853, 0.8357], ["O", 0.812, 0.4547, 0.5102], ["O", 0.7164, 0.9331, 0.8433], ["O", 0.6419, 0.0574, 0.7586], ["Ti", 0.6586, 0.1792, 0.7031], ["Ti", 0.7869, 0.355, 0.3097], ["O", 0.1611, 0.4465, 0.518], ["Ti", 0.3485, 0.6578, 0.7025], ["Ti", 0.1516, 0.0077, 0.8086], ["O", 0.8534, 0.2134, 0.5223], ["O", 0.004, 0.9075, 0.7524], ["O", 0.8344, 0.184, 0.6711], ["O", 0.7734, 0.4304, 0.3782], ["O", 0.0277, 0.0867, 0.8264], ["Ti", 0.3955, 0.9496, 0.6366], ["O", 0.6766, 0.9891, 0.3818], ["O", 0.5313, 0.7974, 0.722], ["Ti", 0.7404, 0.0973, 0.4536], ["O", 0.504, 0.6924, 0.8309], ["O", 0.4812, 0.4269, 0.3571], ["O", 0.0689, 0.6276, 0.8199], ["Ti", 0.0378, 0.864, 0.3917], ["Ti", 0.4709, 0.8326, 0.4965], ["O", 0.8617, 0.7827, 0.8395], ["Ti", 0.0872, 0.9058, 0.6752], ["O", 0.4896, 0.7225, 0.5728], ["O", 0.7973, 0.8063, 0.528], ["Ti", 0.0394, 0.5903, 0.6333], ["O", 0.9353, 0.6974, 0.43], ["O", 0.1352, 0.8439, 0.3337], ["O", 0.043, 0.3849, 0.4224], ["O", 0.2486, 0.3881, 0.8268], ["O", 0.2677, 0.6477, 0.7721], ["Ti", 0.9442, 0.4461, 0.779], ["O", 0.0156, 0.0941, 0.5213], ["O", 0.1846, 0.8308, 0.4467], ["Ti", 0.1852, 0.1076, 0.4906], ["Ti", 0.2703, 0.828, 0.3723], ["O", 0.7942, 0.9265, 0.7307], ["O", 0.4651, 0.4694, 0.8918], ["O", 0.0869, 0.056, 0.6421], ["Ti", 0.317, 0.5558, 0.564], ["O", 0.7913, 0.648, 0.7318], ["O", 0.6955, 0.2413, 0.61], ["O", 0.9294, 0.807, 0.6323], ["O", 0.6462, 0.9912, 0.5197], ["O", 0.0632, 0.7301, 0.717], ["O", 0.6329, 0.531, 0.5721], ["O", 0.3067, 0.6708, 0.494], ["O", 0.3069, 0.1655, 0.817], ["O", 0.6493, 0.1833, 0.3036], ["O", 0.5493, 0.2943, 0.5358], ["O", 0.2423, 0.5931, 0.632], ["O", 0.327, 0.0525, 0.502], ["Ti", 0.8559, 0.9274, 0.8073], ["O", 0.4742, 0.114, 0.6761], ["Ti", 0.7968, 0.5389, 0.4423], ["O", 0.2824, 0.213, 0.5656], ["Ti", 0.7466, 0.1082, 0.5884], ["O", 0.4222, 0.1049, 0.3834], ["Ti", 0.0006, 0.2523, 0.355], ["Ti", 0.5639, 0.8932, 0.7961], ["O", 0.8645, 0.5627, 0.6213], ["O", 0.2471, 0.9864, 0.7405], ["O", 0.2059, 0.6488, 0.3739], ["O", 0.6138, 0.7181, 0.348], ["Ti", 0.0021, 0.3231, 0.6613], ["Ti", 0.5397, 0.6117, 0.4098], ["H", 0.8246, 0.564, 0.2616], ["H", 0.6216, 0.8015, 0.2499], ["H", 0.4917, 0.4497, 0.3146], ["H", 0.8724, 0.104, 0.2666], ["H", 0.5469, 0.7013, 0.8697], ["H", 0.5202, 0.4291, 0.8834], ["H", 0.0693, 0.6335, 0.8637], ["H", 0.3805, 0.3963, 0.9076]]}, "definitions": "The barrier for holes is the channel's valence edge less the insulator's, and that for electrons is the insulator's conduction edge less the channel's. By our own rule, the glass's valence edge passes over one filled level for every 20 anions, which in oxides usually puts it 0.2 to 0.7 eV under the highest, and with nitrogen can put it further. Its conduction edge passes over up to as many empty levels that are spread over fewer than ten atoms.", "run_times": ["r²SCAN and HSE06 on the channel in our DFT code, 2 runs (3 to 12 atoms): 10 to 58 s each on 16 vCPUs (AMD EPYC).", "melt, quench and vibrations of the glass with PET-MAD, 6 runs (105 atoms): 1,273 to 3,228 s each on 4 vCPUs (AMD EPYC, Intel Xeon).", "r²SCAN relaxation of the glass in our DFT code, 6 runs (105 atoms): 143 to 1,404 s each on 16 vCPUs (AMD EPYC, Intel Xeon).", "levels of the glass in our DFT code, once with HSE06 and twice with dielectric-dependent PBE0, 6 runs (105 atoms): 282 to 732 s each on 16 vCPUs (AMD EPYC).", "melt and quench of the film with PET-MAD, 16 runs (135 atoms): 877 to 2,241 s each on 4 vCPUs (AMD EPYC, Intel Xeon).", "relaxation of the sheet on the film with PET-MAD and D3, 16 runs (171 atoms): 319 to 635 s each on 4 vCPUs (AMD EPYC, Intel Xeon).", "r²SCAN+rVV10 relaxation of the stack in our DFT code, 16 runs (171 atoms): 70 to 280 s each on 16 vCPUs (AMD EPYC, Intel Xeon)."]}